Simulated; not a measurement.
{"defect": "H in place of O", "place": "8.8 Å from the electrode's outer plane at interface 1, in the amorphous Al₂O₃", "stack": "amorphous Al₂O₃ between Mo(110) electrodes", "series": ["H in place of O, in a stack of amorphous Al₂O₃ between Mo(110) electrodes, by its depth", "Impurities in place of O in the middle of the oxide, in a stack of amorphous Al₂O₃ between Mo(110) electrodes, by the element", "H in place of O in the middle of the oxide, for amorphous Al₂O₃ between electrodes, by the electrode"], "model": "The clean cell has 245 atoms and an area of 112 Å², with sides of 10.3 and 10.9 Å. It repeats the electrode and the oxide with no vacuum, so it's a shorted capacitor with two interfaces, whose outer planes of metal are 18.4 Å apart. The electrode is 5 atomic planes of bcc Mo(110). It has r²SCAN's lattice. The oxide has its exact formula, with no further oxygen for the electrode. So thin a glass lies partly in layers along the electrodes. The learned potential PET-MAD melted the oxide and cooled it over 19 ps to its bulk's density, with springs that kept the electrode whole and the layers from mixing. r²SCAN took the lowest of 3 such stacks, moved oxygen between its faces and its middle to let out a frozen charge, tried 56 local disturbances on it (none of the last round lowered it by over 0.06 eV), and relaxed its atoms and period. It is one model, and a real interface has many structures. A barrier comes from a straight line through the oxide's inner potentials, extended towards the metal, though in a glass they can bend. ", "method": "Plane-wave PAW DFT, with waves that fade out about a cutoff of 510 eV and end at 561, a shifted 2×2×1 k-mesh and 0.2 eV of Gaussian smearing, extrapolated to none. The meta-GGA r²SCAN and the screened hybrid HSE06 each relaxed all the atoms, and the meta-GGA LAK is a single point on r²SCAN's structures. Each functional's last run had a search for lower electronic states, and a free spin unless a note says otherwise. A hybrid gives the oxide the widest gap of these, and is the least suited to the metal. The learned potential PET-MAD relaxed 14 starts at this site. r²SCAN relaxed 3 of the resulting forms, and then the lowest with its ions moved as for a higher and a lower charge. HSE06 began from r²SCAN's lowest, from any near rival of another charge, and with those moves if a level lay near the Fermi level. Before r²SCAN's lowest form was chosen, another learned potential relaxed 64 distortions of the best so far, which gave no new form to try. The lattice is the clean stack's. Every formation energy includes r²SCAN's step to a 4×4×1 mesh, which is +0.00 eV. The oxide's band edges are its bulk's in the same functional, lined up by the potential at its inner atoms. A glass's lie in the tails of its bands. The cell is neutral, so any charge on the defect comes from the electrodes, whose Fermi level sets it. Every value is for this cell's 8.9 × 10¹³ defects per cm², with no correction to a lone defect. Inside the oxide that density favours smaller charges, lowers a positive defect's levels and raises a negative one's. No value has vibrations or temperature.", "known_errors": "Against 10 measured barriers for electrons, in stacks with stoichiometric interfaces, HSE06 was 1.34 eV off on average (42% of their size), mostly too low. That failed our check, as it did no better between like cases than predicting no change. Against 8 measured barriers for electrons, in stacks with oxidised interfaces, HSE06 was 0.80 eV off on average (25% of their size), mostly too low. That failed our check, as it did no better between like cases than predicting no change. A defect's shift of the barrier had the measured sign in 9 of 9 cases in HSE06, as a median over sites, though 7 of those medians were under 0.1 eV. No formation energy or size of a shift was checked. Where this model's barriers differ from a real gate's, a defect inside the oxide can take another charge there, and its energy differs by about its charge times that. In r²SCAN, doubling the cell's area (at one k-point) lowered the formation energies of charged defects inside the oxide by 0.07 to 0.21 eV in HfO₂ (four cases, averaging 3.5% of their mean size) and by 0.4 to 0.5 eV in SiO₂ (three, 23%). It moved two in amorphous Al₂O₃ by −0.1 and +0.7 eV, the second of which had rebuilt the small cell's glass, and two at an interface by up to 0.06 eV. A harder search, from other random starts, agreed within 0.02 eV in 22 of 23 sampled cases, and lowered one O vacancy in a glass by 1.4 eV (23%). Both used only PET-MAD. Further starts from another learned potential lowered 5 of 50 cases by over 0.1 eV, by a median of 0.4 eV (19%) and up to 4.8, and the method says whether this case had those. No search annealed, so a lower form can still be missed, above all in a glass.", "notes": ["In HSE06 the bonding also changed over 5 Å from the defect (O99–Al159 and O172–Al234), which is particular to this model, and the bands' shifts include that dipole. Atoms there moved by up to 0.9 Å, so in another cell the energy could differ by half an eV or more.", "By a continuum model that is good to about a factor of two, with a charge of +1 its periodic copies raise the formation energy by roughly 0.1 eV, against a lone defect's between the same electrodes.", "In LAK the program warned that some Bader basins are unstable, as they can be in a metal, so those atoms' charges are less sure."], "conventions": "A formation energy exchanges atoms with H₂ molecules and O₂ molecules. Edges and peaks count from the Fermi level, and the near atoms' places from the defect, with z rising through the oxide from interface 1 to 2. The barrier runs from the Fermi level to the oxide's conduction edge, and HSE06's is for its own relaxed stack. The bands' shift fades towards a far electrode because the two are shorted. A peak is one in the density of Kohn–Sham states on the oxide's atoms near the defect, between −5 and +2.8 eV, and isn't a charge transition level. An orbital of both spins that lay wholly on those atoms would count as two states. The defect's charge state counts from the clean site, and is inferred from the count of electrons, the spin and the electrode's gain of Bader electrons, where those agree. Other charge states are given if they were found within 0.7 eV in r²SCAN, or 0.35 in HSE06. The electrode's gain is a tenth to four fifths of the charge, since the oxide's polarisation offsets part of it, and its outer layer can take part.", "the_site_in_the_clean_stack_in_r²SCAN": [{"atom": "O223", "bonds_angstrom": ["Al 1.72", "Al 1.87", "Al 2.04"], "bader_charge": -1.71}], "inferred_charge_state": {"HSE06": "+1", "LAK": "+1", "r²SCAN": "+1"}, "electron_barrier_of_the_clean_interface_eV": {"HSE06": 1.84, "LAK": 1.63, "r²SCAN": 1.53}, "agreement_of_the_functionals": {"formation_energy": "the same sign in all, with a spread of 0.32 eV, or 8% of its mean size"}, "relaxed_structure": {"HSE06": {"bonds_angstrom": {"H246": {"Al138": 1.6, "Al129": 1.77}}, "new_bonds_between_host_atoms_angstrom": {"O99–Al159": 2.16, "O113–Al186": 2.12, "O172–Al234": 2.15}, "broken_bonds_angstrom": {"O98–Al129": 2.53, "O161–Al215": 3.17}, "largest_move_of_a_host_atom_angstrom": {"within 5 Å": 0.66, "beyond": 0.92}, "near_atoms_angstrom": {"H246": [0.0, 0.0, 0.0], "Al138": [-0.74, 1.37, 0.35], "Al129": [0.15, -1.71, -0.41], "O83": [-0.66, -1.07, -1.95], "O193": [1.9, -1.62, 0.15], "O233": [-0.58, -2.06, 1.33], "O106": [0.41, 1.92, 1.6], "O96": [1.01, 1.07, -2.31], "O198": [-2.29, 1.17, 0.97], "O179": [-0.73, 2.64, -0.95], "O220": [2.6, 1.62, 0.0], "Al153": [0.1, -0.19, -3.35], "Al194": [2.55, 1.61, -1.7], "O112": [2.69, 0.26, 2.2], "Al116": [-0.17, 2.33, -2.62], "Al203": [-2.38, -1.57, -2.04], "Al215": [1.97, 2.67, 1.21]}}, "r²SCAN": {"bonds_angstrom": {"H246": {"Al138": 1.6, "Al129": 1.75}}, "new_bonds_between_host_atoms_angstrom": {"O113–Al186": 2.1}, "broken_bonds_angstrom": {"O98–Al129": 2.56, "Al135–O198": 3.26, "O154–Al216": 2.56, "O161–Al215": 3.14}, "largest_move_of_a_host_atom_angstrom": {"within 5 Å": 0.76, "beyond": 0.9}}}, "electrons": {"HSE06": {"oxide_edges_nearest_the_defect_in_the_clean_stack_eV": {"valence": -3.64, "conduction": 1.79}, "those_edges_as_the_layer_of_defects_shifts_them_eV": {"valence": -4.23, "conduction": 1.21}, "peaks_that_it_adds_in_that_gap": "none found", "bader_electrons_gained_by_the_electrode": 0.33, "bader_charges": {"H246": -0.78, "Al138": 2.52, "Al129": 2.57}, "their_changes_from_the_clean_stack": {"Al138": -0.05, "Al129": -0.02}, "spin_on_the_near_atoms_muB": 0.0, "shift_of_the_oxide's_bands_eV_by_distance_from_that_interface": {"4 Å": -0.26, "7 Å": -0.56, "10 Å": -0.53, "12 Å": -0.37, "15 Å": -0.13}}, "LAK": {"oxide_edges_nearest_the_defect_in_the_clean_stack_eV": {"valence": -2.94, "conduction": 1.54}, "those_edges_as_the_layer_of_defects_shifts_them_eV": {"valence": -3.52, "conduction": 0.96}, "peaks_that_it_adds_in_that_gap": "none found", "bader_electrons_gained_by_the_electrode": 0.3, "bader_charges": {"H246": -0.81, "Al138": 2.55, "Al129": 2.58}, "their_changes_from_the_clean_stack": {"Al138": -0.04, "Al129": -0.02}, "spin_on_the_near_atoms_muB": 0.0, "shift_of_the_oxide's_bands_eV_by_distance_from_that_interface": {"4 Å": -0.26, "7 Å": -0.54, "10 Å": -0.54, "12 Å": -0.36, "15 Å": -0.15}}, "r²SCAN": {"oxide_edges_nearest_the_defect_in_the_clean_stack_eV": {"valence": -2.91, "conduction": 1.46}, "those_edges_as_the_layer_of_defects_shifts_them_eV": {"valence": -3.48, "conduction": 0.89}, "peaks_that_it_adds_in_that_gap": "none found", "bader_electrons_gained_by_the_electrode": 0.33, "bader_charges": {"H246": -0.8, "Al138": 2.54, "Al129": 2.58}, "their_changes_from_the_clean_stack": {"Al138": -0.04, "Al129": -0.02}, "spin_on_the_near_atoms_muB": 0.0, "shift_of_the_oxide's_bands_eV_by_distance_from_that_interface": {"4 Å": -0.25, "7 Å": -0.53, "10 Å": -0.53, "12 Å": -0.35, "15 Å": -0.14}}}, "run_times": ["search of the defect's forms with the learned potential PET-MAD (245 atoms): 187 s on 16 vCPUs (Intel Xeon).", "relaxation with r²SCAN, 7 runs (245 atoms): 64 to 1,633 s each on 16 vCPUs (AMD EPYC, AMD EPYC 9755, Intel Xeon, Intel Xeon 6975P-C).", "single point with r²SCAN, 4 runs (245 atoms): 315 to 1,866 s each on 16 vCPUs (AMD EPYC, AMD EPYC 9755, Intel Xeon 6975P-C).", "relaxations with a learned potential, and not DFT (245 atoms): 15 s on one shared H100.", "single point with HSE06, 2 runs (245 atoms): 130 to 140 s each on one H200.", "relaxation with HSE06 (245 atoms): 34 s on one H200.", "relaxation with HSE06 (245 atoms): 3,508 s on 32 vCPUs (Intel Xeon).", "single point with HSE06 (245 atoms): 170 s on one H100.", "relaxation with HSE06 (245 atoms): 34 s on one H100.", "single point with LAK, 2 runs (245 atoms): 856 to 1,420 s each on 16 vCPUs (AMD EPYC)."]}